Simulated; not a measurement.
{"formula": "HfZr3N", "space_group": "Pm-3m", "property": "electron–phonon coupling and superconductivity", "method": {"name": "Harmonic phonons and their coupling to the electrons by linear response in PBEsol, with spin–orbit coupling, and then the isotropic Eliashberg equations, with an assumed μ* of 0.13, the conventional value (arXiv:cond-mat/9604124), which we take at the phonons' root mean square energy", "program": "dft", "known_error": "In our tests on 11 heavy superconductors it gave 0.4 to 3.4 times the measured transition temperatures, and typically 0.8 times."}, "notes": ["The mesh of phonons stands for a supercell 14 Å wide. The electrons' smearing of 0.4 eV, with which the phonons were calculated, can hide a weak charge-density wave. For the sums over the Fermi surface, the phonons and their coupling were interpolated onto a much denser mesh.", "Our own script gets the gap at 0 K, which is Δ and not 2Δ, from the isotropic transition by Mitrović's fit, the coherence length from that gap, and the penetration depth from λ and the plasma energy, as means over directions for a crystal without defects.", "It's in PBEsol since we don't run r²SCAN's linear response with spin–orbit coupling."], "caution": "Some of these results are doubtful; see the notes after them.", "values": {"electron_phonon_coupling_lambda": 0.49, "lambda_by_the_element_that_moves": {"Hf": 0.13, "Zr": 0.34, "N": 0.02}, "three_lowest_branches_share_of_lambda_percent": 35, "most_strongly_coupled_share_of_the_zone_that_gives_half_of_lambda_percent": 39, "superconducting_temperature_K": 1.0, "superconducting_temperature_at_other_mu_star_K": {"0.10": 1.8, "0.16": 0.54}, "superconducting_temperature_anisotropic_K": 1.2, "superconducting_temperature_by_mcmillans_formula_K": 1.2, "superconducting_temperature_by_allen_and_dynes_formula_K": 1.2, "superconducting_gap_meV": 0.16, "gap_spread_percent": 56, "london_penetration_depth_nm": 54, "coherence_length_nm": 350, "sommerfeld_coefficient_with_phonon_enhancement_mJ_per_K2_per_mol_of_formula_units": 15, "states_of_both_spins_at_fermi_level_per_eV_per_atom": 0.85, "plasma_energy_eV": 4.4, "root_mean_square_fermi_speed_1e6_m_per_s": 0.4, "coupling_weighted_logarithmic_mean_phonon_energy_meV": 15, "coupling_weighted_root_mean_square_phonon_energy_meV": 21, "lambda_times_mean_square_phonon_energy_meV2": 210, "phonon_energy_below_which_half_of_lambda_lies_meV": 16, "highest_phonon_energy_meV": 66}, "structure": {"cell": {"a": 4.549}, "sites": [["Hf", "1a", 0, 0, 0], ["Zr", "3c", 0, 0.5, 0.5], ["N", "1b", 0.5, 0.5, 0.5]], "relaxed_in": "r²SCAN", "starting_structure": "a calculated one from the Alexandria database"}, "ground_state": {"method": "r²SCAN", "program": "dft", "energy_above_hull_meV_per_atom": 62, "magnetic_order": "none"}, "notes_on_the_results": {"notes": ["The values aren't for the structure given, but for the one to which it relaxes again in PBEsol without spin–orbit coupling, where its volume is 3.1% smaller.", "The anisotropic transition temperature is from equations that let the gap vary over the Fermi surface, and follow the density of states away from the Fermi level. At a quarter of that temperature, the middle 90% of the states at the Fermi level have gaps of 0.12 to 0.21 meV, a spread of 56% of their mean.", "With an eighth of the points on the mesh for the Fermi surface, λ comes out within 1%, and the transition within 0.1 K. The full mesh's density of states is within 3% of the converged one. The phonons' own mesh wasn't refined. The phonons were calculated directly at none of the wavevectors that would double the primitive cell, so an instability there could be missed.", "The remaining notes are on the crystal's structure and ground state.", "Another structure of this formula, one from Alexandria in space group Pmn2_1, lies 45 meV per atom below the crystal."]}, "run_times": {"this_property": ["PBEsol single point, 2 runs (5 atoms): 5 s (5×5×5 k-mesh) and 7 s (11×11×11 k-mesh) on 4 vCPUs (Intel Xeon).", "PBEsol relaxation (5 atoms, 500 k-points, 4 steps): 9 s on 4 vCPUs (Intel Xeon).", "PBEsol+SOC DFPT electron–phonon coupling with its ground state, Boltzmann resistivity and Eliashberg equations (5 atoms, 6×6×6 k-mesh, 3×3×3 q-mesh, 18×18×18 fine k- and q-mesh): 7.4 min on 60 vCPUs (Intel Xeon).", "Together these used 7.4 vCPU-hours."]}}